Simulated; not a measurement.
{"formula": "MnS2", "space_group": "Pnnm", "property": "Bader charges", "method": {"name": "r²SCAN, with Bader's analysis of the density", "program": "our DFT code", "known_error": "In our tests on over 100 crystals, our DFT code's and VASP's mean charges of an element differed by 0.01 e in the median, and by about 0.3 e at most, in perchlorates, where our DFT code's match a calculation with all the electrons."}, "notes": ["A Bader charge is not an oxidation state: in a salt it's usually smaller, and in an alloy it also counts how the atoms share the space.", "Our own script averages the atoms' charges, and gives any maximum of the density on a bond between two like atoms of a non-metal or metalloid to those atoms.", "Electrons between the atoms, as in an electride, count as an atom's unless the density has a maximum there.", "The remaining notes are on the crystal's structure and ground state.", "Without a U, r²SCAN can turn an insulating sulfide or selenide with moments into a metal, as r²SCAN did GaV₄S₈ in our tests, though most such metals had no gap in HSE06 either.", "r²SCAN can give a metal moments that are too large, or that the real one lacks, and can choose the wrong order.", "r²SCAN's large moments on Mn made several metals' volumes over 5% too large in our tests."], "values": {"mean_charges_e": {"Mn": 1.31, "S": -0.66}, "mean_basin_volumes_Å3": {"Mn": 9.7, "S": 21.3}}, "structure": {"cell": {"a": 5.058, "b": 5.936, "c": 3.481}, "sites": [["Mn", "2a", 0, 0, 0], ["S", "4g", 0.223, 0.3685, 0]], "relaxed_in": "r²SCAN", "starting_structure": "a calculated one from the Materials Project"}, "ground_state": {"method": "r²SCAN", "program": "our DFT code", "energy_above_hull_meV_per_atom": 160, "magnetic_order": "ferromagnetic"}, "notes_on_the_results": {"notes": ["The remaining notes are on the crystal's structure and ground state.", "The crystal lies 160 meV per atom above another structure of this formula, one built by analogy with a form of VS₂, in space group P-3m1."]}, "run_times": {"this_property": ["Our DFT code, r²SCAN single point with Bader charges (6 atoms, 840 k-points, spin-polarised): 25 s on 4 vCPUs (AMD EPYC)."]}}